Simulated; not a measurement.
{"material": "amorphous Al₅₂Zr₂₀Si₁₉Mg₉ oxide", "nominal_atomic_percent": {"Al": 19.62, "Mg": 3.4, "O": 62.26, "Si": 7.17, "Zr": 7.55}, "how_its_cells_were_made": "The learned potential PET-MAD-S 1.6 cooled 6 melts of about 102 atoms (starting temperature 3000 to 3500 K) at 66 to 77 K/ps, with its pressure corrected to DFT's, to 45% of their starting temperature, and then to 300 K in a few ps. VASP, in r²SCAN+rVV10 without spin, then relaxed each glass's atoms and volume at 0 K. Springs kept the hot anions from pairing. So fast a quench leaves more disorder than a real glass has, and the composition may really crystallise or unmix.", "cell": "Number 1 of 6. One cell's values scatter about the glass's.", "atoms_in_the_cell": {"Al": 20, "Mg": 3, "O": 63, "Si": 7, "Zr": 8}, "structure": {"method": "A learned potential's quench, last relaxed in r²SCAN+rVV10 by our DFT code.", "cubic_cell_side_angstrom": 10.595, "positions_angstrom": {"Al": [[5.38, 3.66, 2.37], [9.01, 1.46, 4.3], [4.4, 5.36, 0.05], [8.52, 1.44, 7.02], [4.7, 4.17, 5.33], [1.95, 5.49, 5.47], [9.56, 2.65, 1.98], [10.16, 9.88, 8.35], [2.98, 8.55, 3.58], [6.84, 0.88, 2.04], [2.3, 2.16, 6.57], [8.88, 9.33, 5.46], [9.95, 7.11, 10.06], [9.47, 6.41, 4.45], [6.26, 8.98, 3.18], [2.97, 1.26, 8.98], [6.28, 0.12, 5.13], [2.98, 5.83, 2.83], [9.22, 8.62, 2.06], [2.93, 2.72, 3.87]], "Mg": [[2.24, 9.54, 6.57], [2.59, 7.45, 8.9], [9.46, 0.95, 10.23]], "O": [[0.89, 7.91, 10.07], [3.27, 5.66, 9.3], [3.83, 2.95, 6.3], [3.42, 8.16, 7.23], [2.6, 4.45, 4.07], [1.13, 6.33, 6.87], [5.15, 3.98, 9.79], [2.53, 2.89, 8.49], [1.27, 3.66, 6.36], [1.54, 5.99, 1.82], [9.7, 7.48, 3.21], [4.72, 3.04, 3.88], [2.65, 6.88, 4.38], [2.58, 1.11, 0.08], [9.57, 2.07, 8.41], [6.24, 6.98, 7.0], [9.53, 7.62, 5.85], [7.76, 9.64, 2.11], [7.6, 1.24, 5.45], [2.14, 1.53, 4.89], [7.07, 1.4, 8.17], [0.65, 0.05, 9.48], [5.25, 6.88, 0.14], [1.67, 3.74, 0.48], [5.34, 0.04, 6.59], [2.34, 2.01, 2.41], [7.23, 0.65, 0.27], [5.49, 9.15, 1.38], [0.15, 1.75, 0.9], [2.39, 0.62, 7.46], [1.85, 9.41, 4.71], [10.42, 5.4, 10.35], [5.93, 4.19, 6.71], [8.14, 1.86, 2.75], [4.77, 1.26, 8.99], [9.75, 10.38, 4.36], [7.58, 4.38, 8.89], [6.75, 7.28, 3.0], [6.1, 9.55, 8.92], [0.61, 8.76, 7.49], [10.55, 9.73, 1.71], [4.66, 8.68, 4.32], [8.56, 2.88, 0.17], [8.72, 7.73, 0.54], [10.47, 1.99, 3.42], [9.43, 4.61, 7.13], [3.33, 8.68, 10.4], [5.84, 2.34, 1.33], [3.61, 5.45, 6.37], [2.44, 9.78, 2.32], [7.22, 9.19, 4.92], [4.13, 4.79, 1.73], [5.29, 5.68, 4.5], [5.9, 0.23, 3.41], [7.88, 5.68, 4.85], [9.46, 6.97, 8.36], [6.81, 4.62, 2.65], [9.52, 2.52, 5.75], [8.87, 9.76, 9.51], [10.59, 5.1, 4.84], [9.17, 10.34, 6.94], [3.64, 7.45, 2.18], [10.09, 4.29, 2.04]], "Si": [[0.65, 4.89, 1.13], [10.52, 7.32, 7.15], [4.4, 8.06, 0.87], [5.79, 0.31, 8.1], [1.72, 2.19, 0.94], [10.33, 3.91, 5.95], [6.7, 5.85, 3.65]], "Zr": [[4.59, 7.36, 5.91], [9.44, 3.91, 9.16], [3.95, 4.17, 8.06], [1.52, 9.61, 0.42], [7.37, 5.43, 7.04], [6.61, 2.54, 10.02], [7.23, 9.2, 10.54], [1.06, 0.25, 3.51]]}}, "density": {"method": "The volume that VASP's r²SCAN+rVV10 gave after the learned potential's quench.", "known_error": "It was 4% from the measured density (root mean square) in 45 oxide glasses and dense films.", "g_per_cm3": 3.56}, "thermal_conductivity": {"method": "Calculated by the harmonic theory of Allen and Feldman, in r²SCAN+rVV10 without spin, by our plane-wave PAW DFT code. That relaxed the cell's atoms again at its volume, to 0.003 eV/Å, and found its force constants by perturbation theory, at 500 eV and Γ. They were interpolated to 4×4×4 wavevectors, with the long-ranged forces of the Born charges. A mode's diffusivity sums its couplings to the others by the heat flux, and we gave that sum's delta function a Gaussian's standard deviation of 1.4 meV, which is four spacings of the lower half of the modes. The modes have Bose–Einstein statistics, and the structure is frozen at every temperature. Anharmonicity, the long free paths of sound waves, any electrons' heat and a film's interfaces are left out.", "known_error": "It usually reads low, and it failed its check on films. For about 55 bulk oxide glasses at room temperature, it gave a median 0.8 of the measured value, and 0.65 to 1.1 for eight in ten. About a quarter of those were measured as diffusivities, which we multiplied by our own heat capacities. For 19 oxide and nitride films the median was 0.8 too, but that range was 0.5 to 1.6, and it predicted the changes between one laboratory's films no better than assuming none. In–Zn and In–Ga–Zn oxides read 0.45 to 0.75, and no oxide of Hf or Zr could be checked. Other temperatures are nearly unchecked, and the cold values can be much lower still, as Si₃N₄'s was at 100 K.", "at_300_k_w_per_m_k": 1.07, "along_x_y_and_z_at_300_k_w_per_m_k": [0.966, 1.04, 1.21], "by_temperature_w_per_m_k": {"100 K": 0.443, "150 K": 0.674, "200 K": 0.849, "250 K": 0.978, "300 K": 1.07, "400 K": 1.2, "500 K": 1.27, "600 K": 1.31}}, "dielectric_response": {"method": "Perturbation theory in r²SCAN+rVV10 by our DFT code, on a shifted 2×2×2 mesh, with the ions' part from the harmonic modes at Γ. One soft mode can dominate that part in a cell.", "known_error": "These weren't themselves checked against measurements. In 356 oxide cells both constants were a median 2% above those of a method in VASP, whose static constant erred by about 25% against measured oxides. That one was 1.6 to 1.8 times too high for five of nine films with much La or Zr, and only 0.4 to 0.6 of the four highest measured constants, those of Nb₂O₅, SrTa₂O₆, LaLuO₃ and a bismuth borate.", "electronic_dielectric_constant": 3.07, "static_dielectric_constant": 9.4, "mean_born_charges_e": {"Al": 2.84, "Mg": 2.1, "O": -1.93, "Si": 3.18, "Zr": 4.49}}, "run_times": ["r²SCAN+rVV10 relaxation, perturbation theory with a field and Allen–Feldman sums in our DFT code (101 atoms): 341 s on 16 vCPUs (AMD EPYC)."]}